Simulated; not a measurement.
{"formula": "Cu2HgSiSe2S2", "space_group": "C2", "property": "Seebeck coefficient against doping and temperature", "of": {"carriers": "electrons"}, "method": {"name": "Boltzmann equation at a constant relaxation time, on r²SCAN's bands with spin–orbit coupling", "program": "The DFT code and BoltzTraP2 26.3.1", "known_error": "In our tests on 18 doped crystals with gaps under 1 eV in r²SCAN, it missed 76 measured coefficients by 24 μV/K in the median, and nine in ten by under 100."}, "notes": ["BoltzTraP2 interpolated the bands from 433 k-points that symmetry leaves distinct, and misses further points near the edges by about 3 meV.", "The undoped values hang on the gap, and the coefficient above all on the assumption that electrons and holes have the same relaxation time. At 300 K they hold only for a perfect crystal, since a real one's defects can outnumber so few carriers.", "Each mass is that of one parabolic band with as many electrons and the same conductivity or Seebeck coefficient. Those are of the electrons alone, and count the undoped crystal's own among them.", "The values without an axis are for grains of all orientations side by side. In so low a symmetry the axes are the conductivity's principal ones, which are found anew at each doping and temperature.", "While one sign of carrier conducts, the coefficient depends on how the relaxation time changes with energy, and not on its length. The second set of values has scattering in proportion to the density of states, which in doped crystals missed measurements by more, nearly always falling short, and sometimes had the wrong sign.", "Doping only moves the Fermi level in the static crystal's bands, which is crude at 10²¹ per cm³. Phonon drag and polarons are left out, and whether the crystal can be so doped or so heated isn't calculated.", "The remaining notes are on the crystal's structure and ground state.", "r²SCAN puts Cu's and Ag's filled d levels too high, so such a compound's gap is typically 0.6 to 1.1 eV too narrow, and can close."], "caution": "Some of these results are doubtful; see the notes after them.", "values": {"net_doping_per_cm3": [1e+18, 1e+19, 1e+20, 1e+21], "seebeck_coefficient_microvolt_per_K": {"300 K": [-234, -88, -47, null], "600 K": [-308, -164, -96, null], "900 K": [-196, -220, -143, null]}, "seebeck_coefficient_with_scattering_by_density_of_states_microvolt_per_K": {"300 K": [-175, -41, 26, null], "600 K": [-254, -91, 14, null], "900 K": [-206, -132, -8, null]}, "seebeck_coefficient_by_axis_microvolt_per_K": {"best conducting": {"300 K": [-234, -88, -52, null], "600 K": [-305, -168, -106, null], "900 K": [-204, -230, -154, null]}, "second": {"300 K": [-236, -89, -52, null], "600 K": [-312, -166, -106, null], "900 K": [-198, -228, -155, null]}, "third": {"300 K": [-233, -85, -31, null], "600 K": [-307, -155, -61, null], "900 K": [-182, -194, -92, null]}}, "conductivity_over_relaxation_time_1e18_per_ohm_m_s": {"300 K": [0.19, 1.6, 9.8, null], "600 K": [0.18, 1.4, 9.5, null], "900 K": [0.6, 1.4, 9.0, null]}, "conductivity_over_relaxation_time_by_axis_1e18_per_ohm_m_s": {"best conducting": {"300 K": [0.21, 1.8, 11, null], "600 K": [0.2, 1.6, 11, null], "900 K": [0.67, 1.6, 11, null]}, "second": {"300 K": [0.21, 1.7, 11, null], "600 K": [0.2, 1.6, 11, null], "900 K": [0.66, 1.5, 11, null]}, "third": {"300 K": [0.16, 1.3, 6.6, null], "600 K": [0.15, 1.2, 6.1, null], "900 K": [0.46, 1.0, 5.3, null]}}, "undoped_seebeck_coefficient_microvolt_per_K": {"300 K": -490, "600 K": -246, "900 K": -176}, "undoped_seebeck_coefficient_with_scattering_by_density_of_states_microvolt_per_K": {"300 K": -726, "600 K": -346, "900 K": -216}, "undoped_seebeck_coefficient_by_axis_microvolt_per_K": {"best conducting": {"300 K": -330, "600 K": -212, "900 K": -184}, "second": {"300 K": -537, "600 K": -252, "900 K": -176}, "third": {"300 K": -684, "600 K": -287, "900 K": -166}}, "undoped_conductivity_over_relaxation_time_1e18_per_ohm_m_s": {"300 K": 0.00029, "600 K": 0.068, "900 K": 0.54}, "undoped_conductivity_over_relaxation_time_by_axis_1e18_per_ohm_m_s": {"best conducting": {"300 K": 0.00036, "600 K": 0.076, "900 K": 0.61}, "second": {"300 K": 0.0003, "600 K": 0.073, "900 K": 0.6}, "third": {"300 K": 0.00022, "600 K": 0.054, "900 K": 0.42}}, "undoped_carriers_of_each_sign_per_cm3": {"300 K": 1200000000000000.0, "600 K": 3.5e+17, "900 K": 3.5e+18}, "fermi_level_above_the_conduction_band_bottom_eV": {"300 K": [0.0, 0.11, 0.37, null], "600 K": [-0.06, 0.08, 0.34, null], "900 K": [-0.05, 0.04, 0.3, null]}, "conductivity_mass_in_electron_masses": {"300 K": [0.15, 0.17, 0.29, null], "600 K": [0.17, 0.2, 0.3, null], "900 K": [0.22, 0.23, 0.31, null]}, "seebeck_mass_in_electron_masses": {"300 K": [0.13, 0.14, 0.34, null], "600 K": [0.15, 0.16, 0.37, null], "900 K": [0.2, 0.21, 0.41, null]}, "highest_power_factor_over_relaxation_time_1e10_W_per_m_K2_s": {"300 K": 5.3, "600 K": 17, "900 K": 30}, "doping_at_that_power_factor_per_cm3": {"300 K": 3e+20, "600 K": 3e+20, "900 K": 4e+20}, "seebeck_coefficient_at_that_power_factor_microvolt_per_K": {"300 K": -47, "600 K": -80, "900 K": -103}, "with_a_coefficient_of_at_least_100_microvolt_per_K": {"highest_power_factor_over_relaxation_time_1e10_W_per_m_K2_s": {"300 K": 1.3, "600 K": 5.3}, "doping_at_that_power_factor_per_cm3": {"300 K": 4e+18, "600 K": 5e+19}, "seebeck_coefficient_at_that_power_factor_microvolt_per_K": {"300 K": -134, "600 K": -101}}, "gap_of_these_bands_eV": 0.44}, "structure": {"cell": {"a": 11.9, "b": 5.605, "c": 5.613, "beta": 117.3}, "sites": [["Cu", "4c", 0.2502, 0, 0.2799], ["Hg", "2a", 0, 0.506, 0], ["Si", "2b", 0, 0.0208, 0.5], ["Se", "4c", 0.1362, 0.79, 0.8533], ["S", "4c", 0.1277, 0.2273, 0.4072]], "relaxed_in": "r²SCAN", "starting_structure": "a calculated one from the Open Quantum Materials Database"}, "ground_state": {"method": "r²SCAN", "program": "dft", "energy_above_hull_meV_per_atom": 21, "magnetic_order": "none"}, "notes_on_the_results": {"notes": ["The undoped crystal's own electrons and holes change the coefficient by 10 μV/K or more up to 10¹⁸ per cm³ at 600 K and up to 10¹⁹ at 900 K, and the second set's often at heavier doping and lower temperature too. Those values hang on the gap, and on giving electrons and holes the same relaxation time. r²SCAN usually makes a gap too narrow. HSE06 gives these bands a gap of 1.19 eV.", "The bands have a gap of 0.44 eV, against a gap of 0.44 eV without spin–orbit coupling.", "Within 0.3 eV of their bottom, the conduction bands have minima at Γ (one valley).", "A null Seebeck coefficient at one doping is where the Fermi level would lie over 0.5 eV beyond the gap, which wasn't calculated.", "The highest power factor is sought among the dopings of 10¹⁷ to 10²¹ per cm³ that give the coefficient the carriers' own sign, and leave the Fermi level within 0.5 eV of the gap. At 300, 600 and 900 K it is still rising at one of those limits. At 300 and 600 K its coefficient is under 100 μV/K in size, so the carriers' own conduction of heat would leave a poor thermoelectric."]}, "run_times": {"this_property": ["r²SCAN+SOC single point with band energies, 4 runs (8 atoms, 120 k-points): from 16 s (bands at 18 k-points) to 53 s (bands at 213 k-points) on 16 vCPUs (AMD EPYC), summing to 2.4 min.", "BoltzTraP2, band interpolation and Boltzmann transport (8 atoms, 12 bands, 433 irreducible k-points): 27 s on 4 vCPUs (Intel Xeon).", "BoltzTraP2, band interpolation and search for valleys (8 atoms, 12 bands, 433 irreducible k-points): 26 s on 4 vCPUs (Intel Xeon).", "Together these used 41 vCPU-minutes."]}}